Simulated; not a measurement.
{"formula": "Bi2GeO5", "space_group": "Cmc2_1", "property": "point defect", "of": {"defect": "Ge on Bi's site"}, "method": {"name": "r²SCAN supercell at one k-point, searched from several starting structures in PBEsol, relaxed in VASP, given its energies by single points in our DFT code, corrected for its size, and set against HSE06's band edges, with VASP's changes of energy in a larger supercell of 144 atoms", "program": "VASP 6.6.1 for the supercells' structures, with our DFT code for their energies, our DFT code for the band edges and the permittivity, and pydefect 0.10.1 for the correction", "known_error": "This sort of defect wasn't checked systematically, but donors' levels deeper than 0.1 eV were 0.4 eV from measured ones on average, and anion vacancies' 0.6 eV; formation energies were 0.5 eV off for Schottky and Frenkel pairs, nearly all in halides, and a like calculation of neutral oxygen vacancies was 0.8 eV off; those tests had no larger supercell. All those tests but the oxygen vacancies' had VASP's energies for the supercells, and not our DFT code's. The cells weren't relaxed again in our DFT code, which would usually change the energies only slightly. A capture's relaxation and emission peak are more sensitive to that."}, "notes": ["Charges from +3 to −1 were calculated, in a supercell of 64 atoms whose images lie 9.9 Å apart. There, at one mean-value k-point, away from Γ, VASP relaxed 35 defect structures with PBEsol, and then, with r²SCAN, the best at each charge that the defect held. A relaxation stops, often at its first step in the second functional, once it is predicted to gain under 4 meV more in the first or 8 meV in the second, and that gain is counted. One that runs out of steps may have up to 50 meV left. The size correction (after Kumagai and Oba) uses a static permittivity of 21 to 41 by axis.", "The remaining notes are on the crystal's structure and ground state.", "With spin–orbit coupling a gap in r²SCAN is usually too narrow, so it needn't be nearer the real one than the gap without."], "caution": "Some of these results are doubtful; see the notes after them.", "structure": {"cell": {"a": 15.722, "b": 5.519, "c": 5.401}, "sites": [["Bi", "8b", 0.1684, 0.2193, 0], ["Ge", "4a", 0, 0.3138, 0.4578], ["O", "4a", 0, 0.4163, 0.7719], ["O", "8b", 0.0959, 0.1682, 0.4065], ["O", "8b", 0.2481, 0.0146, 0.7236]], "relaxed_in": "r²SCAN", "starting_structure": "a calculated one from the Materials Project"}, "values": {"host_band_gap_eV": 3.76, "stable_charges": [3, 1, -1], "transition_levels": [{"charges": "+3/+1", "above_valence_band_eV": 0.77, "below_conduction_band_eV": 2.99}, {"charges": "+1/-1", "above_valence_band_eV": 2.38, "below_conduction_band_eV": 1.39}], "formation_energy_with_fermi_level_at_valence_band_top_eV": {"+3": -1.58, "+2": -0.28, "+1": -0.04, "0": 2.71, "-1": 4.71}, "formation_energy_with_fermi_level_in_mid_gap_eV": 1.84, "growth_for_these_energies": {"favours_the_defect": "most", "chemical_potentials_from_elements_at_0_K_eV": {"Ge": -1.43, "Bi": 0.0}, "in_equilibrium_with": ["the phases into which the crystal would decompose, in its place", "elemental Bi", "solid Bi₄Ge₃O₁₂ from the Materials Project"]}, "opposite_growth": {"chemical_potentials_from_elements_at_0_K_eV": {"Ge": -3.59, "Bi": -1.62}, "in_equilibrium_with": ["the phases into which the crystal would decompose, in its place", "O₂ gas at 1000 K and 1 bar", "solid Bi₁₂GeO₂₀ from the Materials Project"], "adds_to_formation_energy_eV": 0.54}, "capture_of_a_carrier": {"charge_before": -1, "captures": "hole", "zero_phonon_line_eV": 2.0, "relaxation_energy_eV": 1.24, "mean_phonon_energy_meV": 44, "huang_rhys_factor": 27.9, "classical_barrier_to_nonradiative_capture_eV": 0.12, "emission_peak_if_radiative_eV": 0.76, "emission_width_at_300_K_eV": 0.66}}, "ground_state": {"method": "r²SCAN", "program": "our DFT code", "energy_above_hull_meV_per_atom": 9, "magnetic_order": "none"}, "notes_on_the_results": {"notes": ["Aligned by the mean electrostatic potential, HSE06's valence-band top lies 0.54 eV below r²SCAN's, and its conduction-band bottom 0.26 eV above r²SCAN's, whose gap is 2.97 eV with the supercell's settings. These values leave out spin–orbit coupling, which narrows the ground state's gap by 0.27 eV. Unless it is said below, a deep level stays put while those edges move, so its depth changes by that edge's shift.", "The formation energies and levels are from single points in our DFT code with r²SCAN, at the same k-point, on the structures that VASP relaxed: the perfect cell's and the defect's at charges of +3, +2, +1, 0 and −1. The elements' energies are our DFT code's too, as the chemical potentials are. The structures, the spins, the orbitals that decide which states count, the changes in the larger supercell and the relaxation that follows a capture are VASP's. So are r²SCAN's own gap and band edges above, and the energy by which the perfect crystal traps a carrier, which therefore compares only roughly with the energies here.", "With r²SCAN, VASP also relaxed the states that are stable or nearly so in a larger supercell, of 144 atoms whose images lie 12.6 Å apart, and corrected them likewise. That changed their energies by +0.20 eV at +3, +0.20 eV at +2, +0.24 eV at +1, +0.09 eV at 0 and +0.02 eV at −1. The results include those changes, while the structures, the relaxation that follows a capture and any other state's energy are the first cell's. Counting from the valence-band top, the first cell alone gave (+3/+1) at 0.76 eV; (+1/−1) at 2.48 eV. A still larger cell might move (+1/−1) and the formation energy by up to as much again, either way.", "The level (+3/+1) takes more than one electron at once (negative U), and there the charge +2 lies 0.53 eV higher. The level (+1/−1) takes more than one electron at once (negative U), and there the charge 0 lies 0.37 eV higher.", "At a charge of −1, it has 4 O at 1.96 to 2.66 Å, where Bi had 6 O at 2.17 to 2.57 Å (of which 2 O are now 2.71 Å away), and lies 0.3 Å off the site. At a charge of +1, it has 5 O at 1.83 to 1.91 Å, where Bi had 6 O at 2.17 to 2.57 Å (of which 2 O are now 3.56 to 3.75 Å away), and lies 1.7 Å off the site. At a charge of +3, it has 5 O at 1.80 to 1.92 Å, where Bi had 6 O at 2.17 to 2.57 Å (of which 1 O is now 2.85 Å away), and lies 0.6 Å off the site, and one O atom has moved 1.5 Å towards the defect's site.", "These energies put the crystal 9 meV per atom above its competing phases of other formulas, which is within the functional's error, so it is taken as level with them, which narrows the chemical potentials' range or fixes them.", "At a charge of −1 the defect can capture a hole from the valence-band top, which frees 2.00 eV. The atoms then move, by 4.5 amu^½ Å in mass-weighted distance, and give 1.24 eV to phonons, so the emission peaks at 0.76 eV. Of that relaxation, 0.33 eV is the correction for the cell's size, mostly for the ions' polarisation beyond it. The motion and its forces are only those within the cell. By the forces that set off that motion, the phonons' mean energy is 44 meV, and so the Huang–Rhys factor is 28. That makes the band 0.55 eV wide at half its height in the cold, and 0.66 eV at 300 K. The two states' parabolas cross 0.12 eV up, which is the classical barrier to capture without light. Any error in HSE06's gap passes into these energies. This capture is at the level (0/−1), 2.00 eV above the valence-band top and 1.76 eV below the conduction-band bottom. That isn't among the levels above, since the state at a charge of 0 misses being stable by 0.37 eV where it comes nearest. In that state, with one unpaired electron and 45% of the atoms' spin on one Ge, it has 6 O at 1.84 to 2.66 Å, where Bi had 6 O at 2.17 to 2.57 Å, and lies 0.5 Å off the site. Stiff modes rule the phonons' mean energy, so the Huang–Rhys factor is a lower bound. The hole is taken from its band's edge, though by this method it first traps itself in this crystal, by 0.38 eV, which would lower the zero-phonon line by as much. In our tests in GaN, this method's emission peaks were 0.15 to 0.9 eV too low.", "At a charge of +3 at least one starting structure didn't settle, or rearranged the whole cell, and is left out.", "O₂ is taken as no richer than at 1000 K and 1 bar, and all else is at 0 K. With the Fermi level less than 0.53 eV above the valence-band top its energy is below zero, so it would form until it had pushed the Fermi level back.", "Places off the site weren't searched at a charge of −1, and so small an ion may lie lower at one. This Ge has no valence electron left to give once the defect's charge is +1, so at +3 the further holes are on the host's atoms, some of which may have formed a new bond. Only the nearest neighbours are listed, so longer bonds may be left out. In such a compound of Bi, HSE06's gap may be too wide as well as too narrow, and the levels' depths err with it. The edges' error also passes into the formation energies of charged states, and of those with a shallow or localised carrier.", "The remaining notes are on the crystal's structure and ground state.", "Learned potentials relaxed some other structures of this formula and put them higher, and DFT didn't calculate them, so one may still be lower.", "Without spin–orbit coupling, a wide gap in r²SCAN of an oxide of Bi is typically within about 10% of the measured edge of absorption."]}, "run_times": {"this_property": ["Our DFT code, r²SCAN single point, 7 runs: from 23 s (16 atoms, 36 k-points) to 64 s (64 atoms, 1 k-point, spin-polarised, charged cell) on 4 vCPUs (Intel Xeon), summing to 5.3 min.", "Our DFT code, HSE06 single point with band energies (16 atoms, 24 k-points, bands at 2 k-points): 41 s on 16 vCPUs (AMD EPYC).", "Our DFT code, r²SCAN single point with band energies (16 atoms, 100 k-points, bands at 4 k-points): 21 s on 4 vCPUs (AMD EPYC).", "Our DFT code, r²SCAN DFPT Γ-point phonons, permittivity and Born charges with their ground state (16 atoms, 36 k-points, further k-points of its own for the field's response): 37 s on 16 vCPUs (AMD EPYC).", "Our DFT code, r²SCAN DFPT Γ-point phonons with their ground state (16 atoms, 200 k-points): 93 s on 16 vCPUs (AMD EPYC).", "pydefect, finite-size charge corrections, 41 runs: 2 to 3 s each on 4 vCPUs (AMD EPYC), summing to 84 s.", "Its runs, timed or not, include those on the perfect crystal, and any on an element, but not those behind its hull of competing phases."]}}